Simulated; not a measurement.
{"formula": "Th2N2Se", "space_group": "P-3m1", "property": "phonon spectrum", "method": {"name": "harmonic phonons by finite displacements in r²SCAN", "program": "The DFT code for the forces and phonopy 4.13 for the interpolation, with our own scripts for the force constants and sums", "known_error": "In our tests of r²SCAN on insulators without moments, the highest optical frequency at Γ, without any longitudinal shift, was typically 1.3% from the measured one (91 crystals) and the entropy at 298 K 1.2% (62), with nine in ten within about 6 and 4%, but one soft polar mode was 30% too low."}, "notes": ["The force constants are from frozen waves at 8 distinct wavevectors, on a superlattice that is at least 14 Å across.", "The LO–TO splitting is from Born charges and ε∞ found by perturbation theory with r²SCAN.", "The optical frequencies at Γ are without the shift of the longitudinal modes.", "The sums over the modes are given whether or not the crystal survives to each temperature, and leave out anharmonicity and thermal expansion.", "An instability between the calculated wavevectors could be missed, as could a weak one to a uniform strain.", "The Debye temperature is that of a Debye spectrum with the same mean frequency, and can lie far from the usual one, which rests on the sound waves.", "The dispersion's lines are in the reciprocal axes of the conventional cell, and run from Γ up to the wave that doubles the primitive cell. A point with * is interpolated, which is least sure for the lowest branches, and can make a real mode imaginary. At ζ = 0 the longitudinal modes have their shift for that direction.", "The vibrations are calculated without spin–orbit coupling, which can shift them with such heavy atoms.", "The remaining notes are on the crystal's structure and ground state.", "The gap in r²SCAN is typically 20 to 30% too narrow, by our tests."], "caution": "The crystal's structure or ground state is in some doubt; see the notes after the results.", "structure": {"cell": {"a": 4.04, "c": 7.194}, "sites": [["Th", "2d", "1/3", "2/3", 0.2966], ["N", "2d", "1/3", "2/3", 0.6259], ["Se", "1a", 0, 0, 0]], "relaxed_in": "r²SCAN", "starting_structure": "a calculated one from the Materials Project"}, "values": {"has_imaginary_modes": false, "highest_frequency_cm-1": 611, "optical_frequencies_at_gamma_cm-1": [98, 98, 123, 123, 148, 176, 352, 352, 428, 428, 480, 490], "highest_longitudinal_frequency_at_gamma_cm-1": 610, "frequencies_at_zone_boundary_cm-1": {"A": [48, 48, 82, 82, 82, 125, 125, 135, 213, 356, 356, 425, 425, 479, 611], "L": [77, 90, 115, 116, 127, 141, 146, 167, 189, 301, 363, 388, 432, 558, 575], "M": [82, 107, 108, 114, 131, 141, 145, 170, 174, 302, 369, 380, 432, 543, 588]}, "dispersion_cm-1": {"(ζ, 0, 0)": {"ζ = 0": [0, 0, 0, 98, 98, 123, 137, 148, 176, 352, 428, 428, 480, 490, 546], "ζ = 1/8*": [28, 33, 55, 100, 110, 124, 138, 147, 173, 347, 405, 427, 467, 511, 553], "ζ = 1/4": [54, 64, 101, 104, 127, 133, 141, 146, 168, 328, 374, 430, 438, 536, 566], "ζ = 3/8*": [73, 90, 107, 121, 130, 137, 144, 160, 170, 307, 360, 405, 433, 544, 580], "ζ = 1/2": [82, 107, 108, 114, 131, 141, 145, 170, 174, 302, 369, 380, 432, 543, 588]}, "(ζ, ζ, 0)": {"ζ = 0": [0, 0, 0, 98, 98, 123, 137, 148, 176, 352, 428, 428, 480, 490, 546], "ζ = 1/6*": [63, 74, 106, 114, 127, 138, 141, 147, 167, 326, 366, 417, 441, 550, 560], "ζ = 1/4": [87, 101, 108, 132, 136, 140, 145, 161, 169, 285, 356, 388, 446, 564, 569], "ζ = 1/3*": [101, 101, 109, 138, 138, 145, 146, 167, 167, 260, 365, 365, 451, 571, 571], "ζ = 1/2": [82, 107, 108, 114, 131, 141, 145, 170, 174, 302, 369, 380, 432, 543, 588]}, "(0, 0, ζ)": {"ζ = 0": [0, 0, 0, 98, 98, 123, 123, 176, 198, 352, 352, 428, 428, 480, 610], "ζ = 1/8*": [16, 16, 26, 96, 96, 123, 123, 170, 202, 352, 352, 428, 428, 480, 611], "ζ = 1/4*": [31, 31, 51, 91, 91, 124, 124, 157, 207, 354, 354, 427, 427, 479, 611], "ζ = 3/8*": [43, 43, 72, 85, 85, 125, 125, 143, 211, 355, 355, 425, 425, 479, 611], "ζ = 1/2": [48, 48, 82, 82, 82, 125, 125, 135, 213, 356, 356, 425, 425, 479, 611]}}, "density_of_states": {"bin_width_cm-1": 40, "percent_of_modes": [1, 7, 18, 25, 10, 0, 1, 4, 4, 8, 8, 2, 1, 5, 7, 0]}, "mean_frequency_cm-1": 249, "mean_frequency_by_element_cm-1": {"Th": 123, "N": 433, "Se": 136}, "debye_temperature_of_the_mean_frequency_K": 479, "widest_gap_cm-1": 47, "branch_groups": [{"branches": 9, "range_cm-1": [0, 213], "kinetic_energy_percent": {"Th": 65, "Se": 33}}, {"branches": 6, "range_cm-1": [260, 611], "kinetic_energy_percent": {"N": 98}}], "zero_point_energy_meV_per_atom": 46.4, "vibrational_free_energy_meV_per_atom": {"50 K": 46, "100 K": 43, "200 K": 27, "298 K": 3, "600 K": -113, "1000 K": -324}, "vibrational_entropy_J_per_K_mol_atoms": {"50 K": 2.8, "100 K": 9.3, "200 K": 20.1, "298 K": 28.2, "600 K": 44.2, "1000 K": 56.6}, "isochoric_heat_capacity_J_per_K_mol_atoms": {"50 K": 6.1, "100 K": 12.5, "200 K": 18.7, "298 K": 21.4, "600 K": 23.9, "1000 K": 24.6}, "isochoric_specific_heat_at_298_K_J_per_g_K": 0.188, "mean_on_site_force_constant_N_per_m": {"Th": 250, "N": 164, "Se": 91}, "rms_displacement_along_one_axis_at_298_K_Å": {"Th": 0.06, "N": 0.077, "Se": 0.079}, "rms_displacement_along_one_axis_at_0_K_Å": {"Th": 0.026, "N": 0.056, "Se": 0.041}, "rms_displacement_by_axis_at_298_K_Å": {"Th": {"c": 0.059, "perpendicular to c": 0.061}, "N": {"c": 0.074, "perpendicular to c": 0.078}, "Se": {"c": 0.072, "perpendicular to c": 0.081}}}, "ground_state": {"method": "r²SCAN", "program": "dft", "energy_above_hull_meV_per_atom": 0, "magnetic_order": "none"}, "notes_on_the_results": {"notes": ["The zone's boundary is listed only where a wave doubles the cell. The softest mode there has 95% of its kinetic energy on Th, and moves the atoms mostly perpendicular to c. Th moves furthest.", "The remaining notes are on the crystal's structure and ground state.", "Learned potentials relaxed some other structures of this formula and put them higher, and DFT didn't calculate them, so one may still be lower."]}, "run_times": {"this_property": ["r²SCAN single point, 22 runs: from 12 s (5 atoms, 288 k-points) to 56 s (10 atoms, 144 k-points) on 4 vCPUs (AMD EPYC), summing to 15 min.", "r²SCAN single point, 19 runs (20 atoms, 72 k-points): 19 to 43 s each on 16 vCPUs (AMD EPYC), summing to 9.7 min.", "r²SCAN DFPT permittivity and Born charges with their ground state (5 atoms, 196 k-points, further k-points of its own for the field's response): 30 s on 4 vCPUs (AMD EPYC).", "phonopy, phonon spectrum and thermal properties from given force constants (5 atoms): 2 s on 4 vCPUs (AMD EPYC).", "phonopy, phonon density of states from given force constants (5 atoms): 2 s on 4 vCPUs (AMD EPYC).", "phonopy, phonon dispersion from given force constants (5 atoms): 1 s on 4 vCPUs (AMD EPYC).", "Together these used 3.7 vCPU-hours."]}}